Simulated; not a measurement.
{"title": "On Co(0001) with an adatom, one Co atom takes 2 hfac", "sort": "ligands on a metal's adatom", "process": "A model of a step in thermal atomic layer etching. Materials and reagents are varied systematically, so this pair needn't be a known or workable etch.", "surface": "Co(0001) with an adatom. The reacting atom is the added Co. It starts with 3 Co as neighbours.", "notation": "Each energy is that of its equation's right side less the left, so it's negative where energy is released. What isn't in square brackets is a gas. hfac is hexafluoroacetylacetonate.", "series": [{"series": "On metals with an adatom, a metal atom takes 2 hfac", "what_changes": "the surface", "here": "Co(0001) with an adatom"}, {"series": "On Co(0001) with an adatom, one Co atom takes 2 of an anionic ligand", "what_changes": "the ligand", "here": "hfac"}, {"series": "On Co(0001) with an adatom, one Co atom takes one hfac after another", "what_changes": "their number", "here": 2}], "method": {"slab": "The slab was cut from the crystal at r²SCAN+rVV10's lattice, with 3 atomic layers, of which the lowest is held at the bulk's places. One further atom sits where the crystal would go on. For this record DFT relaxed all but the 25 held atoms of the slab's 76 (Co₇₆), in a periodic cell of 12.32 by 12.32 Å at 60° (1.31 nm²) that is 25 Å high.", "dft": "Plane-wave PAW DFT in our DFT code, with a cutoff of 570 eV (around which the plane waves fade out), a 3×3 mesh of k-points centred on Γ, Gaussian smearing of 0.1 eV and a dipole correction. Each gas is one molecule in a box, at the same cutoff. Structures were converged on r²SCAN+rVV10's own forces, to 0.03 eV/Å unless a doubt says otherwise, by our optimiser, in which a learned potential only chooses the next point. Each energy is then a single point with a search for lower electronic states, magnetic ones included. That search keeps the metal's magnetic order.", "search": "Each changed surface was searched with the potential PET-MAD-S 1.6, learned from r²SCAN without spin, with D3(BJ) added, in 144 relaxations from random starts, short hot dynamics and ligands placed anew. The lowest forms were then annealed and ranked again by a second learned potential, for further starts. Only forms in which every ligand is whole and bonded to the reacting atom, and no other metal atom has moved by over 1.6 Å, were counted. Each ligand also had to be no more than 0.3 Å further from the adatom than from the terrace. Molecules' shapes and spins were searched with the learned potential OrbMol-v2. DFT relaxed the lowest one or few of each, and its own lowest is given. A lower form may exist.", "crystal": "The bulk crystal is Co in the space group P6_3/mmc, relaxed in r²SCAN+rVV10, with a 22×22×12 mesh of k-points."}, "known_errors": ["This sort of step hasn't been checked against measurements on surfaces.", "A search with twice the effort and another seed led DFT to a form of one of the changed surfaces over 0.1 eV lower in 11 of 46 repeated cases (by up to 1.33 eV). Those repeats were made without any deeper search. On halides, slabs with 1.5 to 2.1 times the atoms changed 12 cases' energies by 0.076 eV on average (2.1% of their mean size), and by at most 0.22. VASP, on the same structures and where it found the same total moments, changed 26 cases' energies by 0.035 eV on average (1.3% of their mean size), and by at most 0.18. A finer k-mesh changed 24 cases' energies by 0.007 eV on average (0.2% of their mean size), and by at most 0.08.", "Molecules and crystals passed our check of the changes between like cases, against measured or tabulated enthalpies, which include the vibrations that these energies lack. r²SCAN+rVV10's mean errors, with their shares of the enthalpies' mean size, were 0.17 eV (5%) for 19 sublimations of halides, 0.10 eV (9%) for 13 gaseous dimers and adducts, 0.31 eV (33%) for 9 gas reactions that each exchange two to four F for Cl (half of it from InF₃ alone) and 0.33 eV (35%) for 4 reactions that form gaseous acetylacetonates. In the first two groups its values mostly lie above the enthalpies. On r²SCAN+rVV10's structures the four shares were 4, 8, 50 and 52% in HSE06-D3(BJ); 11, 10, 39 and 46% in rev-vdW-DF2; 43, 42, 41 and 53% in RPBE; 4, 5, 35 and 24% in ωB97M-V.", "Energies are electronic ones, extrapolated to no smearing, with no zero-point, thermal or entropy terms and no spin–orbit coupling. They hold for this slab and coverage, and the slab's size wasn't varied for this case.", "These are differences between minima. No barrier was calculated, nor any decomposition of the ligands, and each gas is the one written molecule, though some would condense or form larger ones."], "doubts": ["Some of these results are doubtful; see the notes after them."], "values": [{"quantity": "energy to take up the last ligand from its acid", "definition": "[the surface with 1 hfac on its Co atom] + Hhfac → [the surface with 2 hfac on its Co atom] + 0.5 H₂", "eV": {"r²SCAN+rVV10": -2.72, "rev-vdW-DF2": -2.0, "RPBE": 0.53}}, {"quantity": "energy for the atom to leave with its ligands", "definition": "[the surface with 2 hfac on its Co atom] → [the surface without its Co atom] + Co(hfac)₂", "eV": {"r²SCAN+rVV10": 4.26, "rev-vdW-DF2": 3.21, "RPBE": -1.51}, "agreement": "The 2 methods with dispersion agree on the sign, and span 1.05 eV, or 25% of r²SCAN+rVV10's value. RPBE, without dispersion, has the opposite sign to r²SCAN+rVV10."}, {"quantity": "energy of the whole removal from this site", "definition": "[the starting surface] + 2 Hhfac → [the surface without its Co atom] + Co(hfac)₂ + H₂", "eV": {"r²SCAN+rVV10": -0.79, "rev-vdW-DF2": -0.19, "RPBE": -0.23}, "agreement": "The 2 methods with dispersion agree on the sign, and span 0.60 eV, or 76% of r²SCAN+rVV10's value. RPBE, without dispersion, has the same sign as r²SCAN+rVV10."}, {"quantity": "energy of the whole removal from the bulk crystal", "definition": "[one Co atom's share of the bulk crystal] + 2 Hhfac → Co(hfac)₂ + H₂", "eV": {"r²SCAN+rVV10": 0.06, "rev-vdW-DF2": 0.89, "RPBE": 0.62}, "agreement": "The 2 methods with dispersion agree on the sign, and span 0.83 eV. RPBE, without dispersion, has the same sign as r²SCAN+rVV10."}], "notes": ["In the search for the surface with 1 hfac on its Co atom, the learned potential met a form 0.48 eV below its own lowest, in which a ligand broke up or bonded to another atom than a metal's, and which DFT didn't calculate. That form was passed over, so the state may be metastable.", "In the surface with 1 hfac on its Co atom one hfac has a Bader charge of -1.7, so the surface has reduced it, and it's no longer a plain singly charged anion.", "In the surface with 2 hfac on its Co atom one hfac has a Bader charge of -1.7, so the surface has reduced it, and it's no longer a plain singly charged anion.", "For Co(hfac)₂, a form whose total moment is 2 μB smaller lies only 0.16 eV higher in r²SCAN+rVV10. The other methods didn't calculate it."], "states": {"about": "All of these are r²SCAN+rVV10's, unless a key names another method. An atom's number is its place in the cell, and a bonded neighbour is any atom within about 1.3 times the sum of the covalent radii. Atoms' moments are Hirshfeld's. Where a molecule has no bound empty level, its LUMO is a state of its box. A d band's centre is taken from 10 eV below the Fermi level to 5 eV above. The dipole is the whole cell's, and is positive where its positive end is on top. Numbers differ from state to state. Positions are those of the reacting atom, its ligands and their bonded neighbours, or of the atoms around a vacancy, with the vacuum along +z.", "each": [{"state": "the starting surface", "formula": "Co₇₆", "bonded_neighbours_Å": {"Co76": "Co69 2.24, Co68 2.25, Co64 2.25"}, "bonds_that_tie_it_to_the_surface_Å": {"Co76": [2.24, 2.25, 2.25]}, "bader_charges_e": {"Co76": 0.11}, "moments_muB": {"cell": 134.24, "Co76": 2.3}, "work_function_eV": 4.73, "d_band_centres_from_the_fermi_level_eV": {"Co76": -2.08}, "cell's_moment_by_method_muB": {"r²SCAN+rVV10": 134.2, "rev-vdW-DF2": 128.9, "RPBE": 128.9}, "dipole_e_Å": 0.25, "positions_Å": "Co64 9.86 4.18 9.93; Co68 8.59 6.41 9.95; Co69 11.16 6.42 9.93; Co76 9.89 5.67 11.62"}, {"state": "the surface with 1 hfac on its Co atom", "formula": "Co₇₆C₅HO₂F₆", "other_starts_relaxed_by_dft_lie_higher_by_eV": [0.01, 0.07, 0.5], "bonded_neighbours_Å": {"Co76": "O89 1.95, O77 2.06, Co69 2.30, Co64 2.34, Co68 2.56, Co65 2.62"}, "bonds_that_tie_it_to_the_surface_Å": {"Co76": [2.3, 2.34, 2.56, 2.62]}, "ligands'_bonds_to_metal_atoms_Å": ["hfac: O77–Co73 2.07, O77–Co76 2.06, C78–Co74 2.01, C83–Co70 2.22, C84–Co70 2.00, O89–Co65 2.01, O89–Co76 1.95"], "rise_from_its_starting_place_Å": 0.08, "bader_charges_e": {"Co76": 0.62, "O77": -1.15, "O89": -1.14, "sum over the ligands": -1.73}, "moments_muB": {"cell": 133.23, "Co76": 2.26, "O77": 0.05, "O89": 0.07}, "work_function_eV": 5.0, "d_band_centres_from_the_fermi_level_eV": {"Co76": -1.93}, "dipole_e_Å": 0.04}, {"state": "the surface with 2 hfac on its Co atom", "formula": "Co₇₆C₁₀H₂O₄F₁₂", "other_starts_relaxed_by_dft_lie_higher_by_eV": [0.0, 0.0, 0.72], "bonded_neighbours_Å": {"Co76": "O77 1.92, O91 1.92, O89 2.08, O103 2.08, Co73 2.34, Co68 2.41, Co69 2.77, Co72 2.79"}, "bonds_that_tie_it_to_the_surface_Å": {"Co76": [2.34, 2.41, 2.77, 2.79]}, "ligands'_bonds_to_metal_atoms_Å": ["hfac: O77–Co69 2.08, O77–Co76 1.92, C78–Co74 1.99, C83–Co74 2.19, C84–Co53 1.99, O89–Co52 2.08, O89–Co73 2.11, O89–Co76 2.08", "hfac: O91–Co72 2.04, O91–Co76 1.92, C92–Co67 1.99, C97–Co67 2.20, C98–Co63 1.99, O103–Co64 2.10, O103–Co68 2.09, O103–Co76 2.08"], "rise_from_its_starting_place_Å": 0.19, "bader_charges_e": {"Co76": 1.03, "O77": -1.14, "O89": -1.15, "O91": -1.14, "O103": -1.15, "sum over the ligands": -3.41}, "moments_muB": {"cell": 132.92, "Co76": 2.22, "O77": 0.04, "O89": 0.06, "O91": 0.05, "O103": 0.06}, "work_function_eV": 5.13, "d_band_centres_from_the_fermi_level_eV": {"Co76": -1.74}, "cell's_moment_by_method_muB": {"r²SCAN+rVV10": 132.9, "rev-vdW-DF2": 127.4, "RPBE": 127.8}, "dipole_e_Å": -0.05, "positions_Å": "Co52 8.58 10.62 10.05; Co53 11.20 10.73 10.03; Co63 7.31 4.24 10.14; Co64 9.88 4.28 10.08; Co67 6.08 6.29 10.06; Co68 8.72 6.33 9.80; Co69 11.20 6.50 10.10; Co72 7.32 8.40 10.05; Co73 9.79 8.57 9.79; Co74 12.41 8.61 10.01; Co76 9.29 7.52 11.81; O77 11.17 7.23 12.04; C78 12.13 8.19 11.94; C79 13.31 7.77 12.81; F80 12.97 7.80 14.11; F81 13.70 6.51 12.53; F82 14.38 8.58 12.66; C83 11.89 9.63 11.89; C84 10.61 10.30 11.87; C85 10.36 11.31 12.97; F86 9.33 12.13 12.69; F87 11.44 12.08 13.20; F88 10.06 10.68 14.12; O89 9.47 9.58 11.62; H90 12.69 10.22 12.34; O91 7.40 7.78 11.99; C92 6.43 6.82 11.95; C93 5.28 7.26 12.83; F94 5.64 7.30 14.11; F95 4.86 8.50 12.50; F96 4.21 6.44 12.74; C97 6.69 5.38 11.96; C98 7.99 4.73 11.95; C99 8.27 3.75 13.07; F100 9.34 2.97 12.80; F101 7.23 2.95 13.32; F102 8.56 4.42 14.20; O103 9.12 5.45 11.65; H104 5.91 4.80 12.44"}, {"state": "Hhfac", "formula": "C₅H₂O₂F₆", "bonded_neighbours_Å": {"H1": "O14 1.01"}, "bader_charges_e": {"H1": 0.65, "O14": -1.16}}, {"state": "H₂", "formula": "H₂", "bonded_neighbours_Å": {"H1": "H2 0.74"}, "bader_charges_e": {"H1": 0.0, "H2": 0.0}}, {"state": "the surface without its Co atom", "formula": "Co₇₅", "moments_muB": {"cell": 129.37}, "work_function_eV": 5.03, "dipole_e_Å": -0.01}, {"state": "Co(hfac)₂", "formula": "CoC₁₀H₂O₄F₁₂", "other_starts_relaxed_by_dft_lie_higher_by_eV": [0.16], "bonded_neighbours_Å": {"Co1": "O16 1.91, O2 1.91, O14 1.91, O28 1.91"}, "bader_charges_e": {"Co1": 1.43, "O2": -1.18, "O14": -1.18, "O16": -1.18, "O28": -1.18}, "moments_muB": {"molecule": 3.0, "Co1": 2.64}, "homo_lumo_gap_eV": {"r²SCAN+rVV10": 2.19}, "positions_Å": "Co1 10.65 9.98 10.74; O2 10.96 10.74 9.01; C3 11.93 10.38 8.28; C4 11.98 11.13 6.95; F5 10.85 10.92 6.26; F6 13.01 10.75 6.18; F7 12.09 12.45 7.17; C8 12.90 9.42 8.56; C9 12.93 8.69 9.74; C10 14.04 7.66 9.96; F11 14.77 7.99 11.03; F12 14.87 7.56 8.91; F13 13.51 6.45 10.18; O14 12.13 8.77 10.72; H15 13.67 9.24 7.82; O16 10.58 11.21 12.20; C17 9.59 11.28 12.98; C18 9.76 12.35 14.07; F19 10.85 12.07 14.80; F20 9.93 13.55 13.52; F21 8.71 12.41 14.90; C22 8.41 10.54 12.94; C23 8.17 9.56 11.98; C24 6.85 8.78 12.01; F25 6.05 9.18 13.01; F26 6.19 8.95 10.86; F27 7.09 7.47 12.17; O28 8.93 9.19 11.03; H29 7.65 10.73 13.68"}]}, "notes_on_the_results": {"doubts": ["In the surface with 2 hfac on its Co atom the ligands come within 2.5 Å of their periodic images, so its energy is that of a crowded layer."]}, "run_times": ["r²SCAN+rVV10 relaxation in our DFT code, with the learned potential PET-OMat choosing the steps, 2 runs (75 to 76 atoms): 1,879 to 3,106 s each on 32 vCPUs (AMD EPYC, Intel Xeon).", "r²SCAN+rVV10 single point in our DFT code, with a search for lower electronic states, 10 runs (75 to 104 atoms): 621 to 1,497 s each on 32 vCPUs (AMD EPYC, Intel Xeon).", "rev-vdW-DF2 single point in our DFT code, with a search for lower electronic states, 4 runs (75 to 104 atoms): 205 to 309 s each on 32 vCPUs (AMD EPYC, Intel Xeon).", "RPBE single point in our DFT code, with a search for lower electronic states, 4 runs (75 to 104 atoms): 261 to 315 s each on 32 vCPUs (AMD EPYC, Intel Xeon).", "search for low forms with the learned potential PET-MAD and D3(BJ), 3 runs (75 to 104 atoms): 1,083 to 1,940 s each on 16 vCPUs (AMD EPYC).", "r²SCAN+rVV10 relaxation in our DFT code, with the learned potential PET-MAD choosing the steps, 8 runs (90 to 104 atoms): 1,943 to 6,968 s each on 32 vCPUs (AMD EPYC, Intel Xeon).", "anneals by molecular dynamics, and relaxations with a learned potential, and not DFT, 3 runs (75 to 104 atoms): 81 to 119 s each on one shared H100.", "search for a molecule's low forms with the learned potential OrbMol-v2, 3 runs (2 to 29 atoms): 16 to 388 s each on 8 vCPUs (AMD EPYC).", "r²SCAN+rVV10 relaxation of a molecule in our DFT code, with the learned potential OrbMol-v2 choosing the steps, 4 runs (2 to 29 atoms): 10 to 781 s each on 16 vCPUs (AMD EPYC).", "r²SCAN+rVV10 single point of a molecule in our DFT code, with a search for lower electronic states, 3 runs (15 to 29 atoms): 29 to 328 s each on 16 vCPUs (AMD EPYC).", "rev-vdW-DF2 single point of a molecule in our DFT code, with a search for lower electronic states, 2 runs (15 to 29 atoms): 20 to 123 s each on 16 vCPUs (AMD EPYC).", "RPBE single point of a molecule in our DFT code, with a search for lower electronic states, 2 runs (15 to 29 atoms): 13 to 74 s each on 16 vCPUs (AMD EPYC).", "r²SCAN+rVV10 single point of a molecule in our DFT code, with a search for lower electronic states (2 atoms): 37 s on 8 vCPUs (AMD EPYC).", "rev-vdW-DF2 single point of a molecule in our DFT code, with a search for lower electronic states (2 atoms): 16 s on 8 vCPUs (AMD EPYC).", "RPBE single point of a molecule in our DFT code, with a search for lower electronic states (2 atoms): 8 s on 8 vCPUs (AMD EPYC).", "r²SCAN+rVV10 single point of the bulk crystal in our DFT code, with a search for lower electronic states (2 atoms): 6 s on 16 vCPUs (AMD EPYC).", "rev-vdW-DF2 single point of the bulk crystal in our DFT code, with a search for lower electronic states (2 atoms): 6 s on 16 vCPUs (AMD EPYC).", "RPBE single point of the bulk crystal in our DFT code, with a search for lower electronic states (2 atoms): 4 s on 16 vCPUs (AMD EPYC)."]}